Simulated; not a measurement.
{"formula": "Ba2CuO2F", "space_group": "R-3m", "property": "Seebeck coefficient against doping and temperature", "of": {"carriers": "electrons"}, "method": {"name": "Boltzmann equation at a constant relaxation time, on r²SCAN's bands with spin–orbit coupling", "program": "The DFT code and BoltzTraP2 26.3.1", "known_error": "In our only tests with gaps over 1 eV in r²SCAN, on three oxides and TiCoSb, whose gaps reach 2.2 eV, it fell short of all 14 measured coefficients, typically by a third. Our checks add no k-points between the lines that a note describes, so a value can occasionally be off by several times what they show, above all where many bands cross near an edge, as in a supercell."}, "notes": ["Each mass is that of one parabolic band with as many electrons and the same conductivity or Seebeck coefficient.", "The values without an axis are for grains of all orientations side by side.", "While one sign of carrier conducts, the coefficient depends on how the relaxation time changes with energy, and not on its length. The second set of values has scattering in proportion to the density of states, which in doped crystals missed measurements by more, nearly always falling short, and sometimes had the wrong sign.", "Doping only moves the Fermi level in the static crystal's bands, which is crude at 10²¹ per cm³. Phonon drag and polarons are left out, and whether the crystal can be so doped or so heated isn't calculated.", "The remaining notes are on the crystal's structure and ground state.", "r²SCAN binds monovalent Cu in oxides too weakly against divalent Cu and the metal, by about 0.1 eV for each Cu atom in our test against measurement. So it makes Cu₂O unstable against CuO and Cu, though the real one is stable.", "r²SCAN puts Cu's and Ag's filled d levels too high, so such a compound's gap is typically 0.8 to 1.5 eV too narrow, and can close."], "caution": "Some of these results are doubtful; see the notes after them.", "structure": {"cell": {"a": 4.224, "c": 25.057}, "sites": [["Ba", "6c", 0, 0, 0.2329], ["Cu", "3a", 0, 0, 0], ["O", "6c", 0, 0, 0.0714], ["F", "3b", 0, 0, 0.5]], "relaxed_in": "r²SCAN", "starting_structure": "a calculated one, made by putting other elements into a structure from the Materials Project or the Crystallography Open Database and relaxing it with the learned potential PET-OMat"}, "values": {"net_doping_per_cm3": [1e+18, 1e+19, 1e+20, 1e+21], "seebeck_coefficient_microvolt_per_K": {"300 K": [-638, -440, -245, -82], "600 K": [-722, -524, -327, -145], "900 K": [-770, -571, -374, -183]}, "seebeck_coefficient_with_scattering_by_density_of_states_microvolt_per_K": {"300 K": [-605, -406, -212, -48], "600 K": [-677, -478, -281, -98], "900 K": [-724, -526, -329, -142]}, "seebeck_coefficient_by_axis_microvolt_per_K": {"a": {"300 K": [-637, -439, -244, -82], "600 K": [-718, -520, -322, -138], "900 K": [-760, -561, -364, -171]}, "c": {"300 K": [-644, -446, -250, -85], "600 K": [-735, -537, -341, -164], "900 K": [-796, -597, -400, -213]}}, "conductivity_over_relaxation_time_1e18_per_ohm_m_s": {"300 K": [0.025, 0.25, 2.4, 23], "600 K": [0.023, 0.23, 2.3, 21], "900 K": [0.02, 0.2, 2.0, 19]}, "conductivity_over_relaxation_time_by_axis_1e18_per_ohm_m_s": {"a": {"300 K": [0.028, 0.28, 2.8, 26], "600 K": [0.026, 0.26, 2.5, 23], "900 K": [0.022, 0.22, 2.2, 20]}, "c": {"300 K": [0.017, 0.17, 1.8, 17], "600 K": [0.017, 0.17, 1.7, 17], "900 K": [0.017, 0.17, 1.7, 17]}}, "fermi_level_above_the_conduction_band_bottom_eV": {"300 K": [-0.13, -0.07, -0.01, 0.11], "600 K": [-0.31, -0.2, -0.07, 0.08], "900 K": [-0.52, -0.34, -0.16, 0.05]}, "conductivity_mass_in_electron_masses": {"300 K": [1.1, 1.1, 1.2, 1.2], "600 K": [1.2, 1.2, 1.2, 1.3], "900 K": [1.4, 1.4, 1.4, 1.5]}, "seebeck_mass_in_electron_masses": {"300 K": [3.1, 3.1, 3.0, 2.9], "600 K": [2.9, 2.9, 2.9, 2.9], "900 K": [2.8, 2.8, 2.8, 2.8]}, "highest_power_factor_over_relaxation_time_1e10_W_per_m_K2_s": {"300 K": 18, "600 K": 44, "900 K": 64}, "doping_at_that_power_factor_per_cm3": {"300 K": 4e+20, "600 K": 9e+20, "900 K": 1e+21}, "seebeck_coefficient_at_that_power_factor_microvolt_per_K": {"300 K": -146, "600 K": -153, "900 K": -183}, "gap_of_these_bands_eV": 2.52}, "ground_state": {"method": "r²SCAN", "program": "dft", "energy_above_hull_meV_per_atom": 23, "magnetic_order": "none"}, "notes_on_the_results": {"notes": ["The bands have a gap of 2.52 eV, against a gap of 2.54 eV without spin–orbit coupling.", "Within 0.3 eV of their bottom, the conduction bands have minima at the zone-boundary point k = (0, 0.5, 1) (3 valleys) and at Γ (one valley, 0.16 eV higher). Here k is in the reciprocal axes of the conventional cell. Valleys with a barrier of under 15 meV between them count as one. Where two bands cross, the interpolation can make the crossing look like a valley.", "The sums count the calculated bands' states within 1.2 eV of the band edges, with BoltzTraP2's limit on the Fermi function's argument (fd._FD_XMAX) set to 60. For the second set, our script finds the mean squared velocity at each energy in bins of 0.005 meV, on up to eight randomly shifted k-meshes.", "BoltzTraP2 interpolated the bands from 819 k-points that symmetry leaves distinct, and misses further points near the edges by about 1 meV. The crystal's lattice planes lie up to 8.4 Å apart, so each k-point near a band edge was put on a line of 16 across the zone, at right angles to those planes. As a check, the sums were repeated with lines of half as many, and with a Fourier series that is smoother from one line to the next, each time with other random shifts. That changes the given tables of Seebeck coefficients and conductivities by 1% or less, with a coefficient's size taken as at least 86 μV/K and at most 500.", "The highest power factor is sought among the dopings of 10¹⁷ to 10²¹ per cm³ that give the coefficient the carriers' own sign, and leave the Fermi level within 0.5 eV of the gap. At 900 K it is still rising at one of those limits."]}, "run_times": {"this_property": ["r²SCAN+SOC single point with band energies, 2 runs (6 atoms, 100 k-points): 6 s (bands at 48 k-points) and 17 s (bands at 120 k-points) on 16 vCPUs (Intel Xeon).", "r²SCAN+SOC single point with band energies, 3 runs (6 atoms, 100 k-points): from 58 s to 2.6 min (both of those: bands at 228 k-points) on 4 vCPUs (Intel Xeon), summing to 6.0 min.", "BoltzTraP2, band interpolation and Boltzmann transport, 3 runs (6 atoms, 6 bands): from 9 s (415 irreducible k-points) to 13 s (819 irreducible k-points) on 4 vCPUs (AMD EPYC), summing to 34 s.", "BoltzTraP2, band interpolation and search for valleys (6 atoms, 6 bands, 140 irreducible k-points): 2 s on 4 vCPUs (Intel Xeon).", "Together these used 32 vCPU-minutes."]}}